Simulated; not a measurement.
{"formula": "Ga3Cl7", "space_group": "Pna2_1", "property": "surface energy and band edges", "of": {"face": "(0 1 0)", "termination": "Cl, with half a plane of Cl at 0.47 Å and Cl at 1.10 Å beneath it as cut"}, "method": {"name": "r²SCAN+rVV10 on a slab", "program": "dft"}, "notes": ["The cut isn't flat, but goes round some atoms.", "The cut breaks 1.6 Ga–Cl (2.86 Å) bonds per nm², for the two new faces together.", "The slab is bare and stoichiometric. A learned potential (PET-OMat) chose its cut and starting positions, from which r²SCAN+rVV10 relaxed it, with its middle held.", "The remaining notes are on the crystal's structure and ground state.", "The gap of a halide in r²SCAN+rVV10 is typically 25 to 35% too narrow, by our tests."], "caution": "Some of these results are doubtful; see the notes after them.", "structure": {"cell": {"a": 11.651, "b": 8.671, "c": 10.446}, "sites": [["Ga", "4a", 0.0956, 0.1376, 0], ["Ga", "4a", 0.1151, 0.6217, 0.1088], ["Ga", "4a", 0.1757, 0.0741, 0.345], ["Cl", "4a", 0.0011, 0.8067, 0.1621], ["Cl", "4a", 0.0177, 0.1797, 0.28], ["Cl", "4a", 0.0324, 0.4555, -0.0175], ["Cl", "4a", 0.1542, 0.8713, 0.465], ["Cl", "4a", 0.2161, 0.5235, 0.2586], ["Cl", "4a", 0.2064, 0.545, 0.6886], ["Cl", "4a", 0.2427, 0.7522, -0.022]], "relaxed_in": "r²SCAN+rVV10", "starting_structure": "a measured one from the Crystallography Open Database", "slab": {"atoms": 120, "thickness_A": 26.0, "surface_cell": {"a": 10.45, "b": 11.65, "gamma": 90.0}}}, "values": {"surface_energy_J_per_m2": null, "ionisation_energy_eV": null, "electron_affinity_eV": null}, "ground_state": {"method": "r²SCAN+rVV10", "program": "dft", "energy_above_hull_meV_per_atom": 14, "magnetic_order": "none"}, "notes_on_the_results": {"notes": ["More than 3.5 Å below the face, neighbouring atoms move 0.9 Å against each other as the slab relaxes, so it may no longer be a piece of this crystal. So its figures are unreliable, and none is given as a value.", "The remaining notes are on the crystal's structure and ground state.", "The crystal's relaxation moved far from the starting structure.", "Its volume ends 5% smaller than in the measured structure from which it began, which is beyond the usual error."], "on_the_method": {"known_error": "None applies, since it gives no value."}}, "run_times": {"this_property": ["The learned potential PET-OMat, first guess at the structure, which DFT may not use (40 atoms): 12 s on 4 vCPUs (Intel Xeon).", "The learned potential PET-OMat, screening and relaxations of candidate slabs, 4 runs (at most 128 atoms): from 2.1 min (1 face) to 11 min (13 faces) on 16 vCPUs (AMD EPYC), summing to 20 min.", "r²SCAN+rVV10 relaxation in a fixed cell, 7 runs (4 k-points, cell with vacuum): from 15 s (40 atoms, 6 steps) to 5.5 min (120 atoms, 9 steps) on 16 vCPUs, summing to 18 min.", "r²SCAN+rVV10 single point, 14 runs: from 17 s (40 atoms, 16 k-points) to 2.0 min (80 atoms, 6 k-points, cell with vacuum) on 16 vCPUs, summing to 11 min.", "r²SCAN+rVV10 single point with band energies, 4 runs: from 11 s (40 atoms, 8 k-points, bands at 1 k-point) to 7.8 min (120 atoms, 4 k-points, bands at 14 k-points, cell with vacuum) on 16 vCPUs (Intel Xeon), summing to 17 min.", "HSE06 single point with band energies (40 atoms, 4 k-points, bands at 1 k-point): 26 s on 32 vCPUs (Intel Xeon).", "HSE06 single point (40 atoms, 4 k-points, cell with vacuum): 1.8 min on 16 vCPUs (Intel Xeon).", "Together these used 18 vCPU-hours.", "These runs were for 6 cuts of its faces together."]}}